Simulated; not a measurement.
{"title": "Dissociative adsorption, on bare Co(0001): MoF₆ dissociates at its bond to F", "sort": "dissociative adsorption", "process": "Steps of this sort occur in chemical vapour and atomic layer deposition. These molecules and this surface are one of many combinations that were calculated for comparison, and need not be a working process.", "equation": "MoF₆ → MoF₅* + F*", "notation": "A star marks what is bound to the surface.", "surface": "bare Co(0001)", "molecules": ["MoF₆, molybdenum hexafluoride"], "series": [{"series": "on several surfaces: MoF₆ dissociates at its bond to F", "what_changes": "the surface", "here": "bare Co(0001)"}, {"series": "on bare Co(0001): MF₆ dissociates at its bond to F", "what_changes": "the central atom M", "here": "Mo"}, {"series": "on bare Co(0001): MoL₆ dissociates at its bond to L", "what_changes": "the ligand L", "here": "F"}], "method": {"slab": "The slab was cut from the bulk crystal, with 4 atomic layers. The lowest 2 are held at the bulk's places. The cell has r²SCAN+rVV10's own lattice constants. For this record DFT relaxed all but the 32 held atoms of the slab's 64 (Co₆₄), in a periodic cell of 9.85 by 9.85 Å at 120° (0.84 nm²) that is 22.5 Å high.", "dft": "Plane-wave PAW DFT in our DFT code, with a cutoff of 570 eV (around which the plane waves fade out), a 3×3 mesh of k-points shifted from Γ by 0.5 and 0.5 of a step, Gaussian smearing of 0.2 eV and a dipole correction. Each gas is one molecule in a box, at the same cutoff. Structures were converged on r²SCAN+rVV10's own forces, to 0.03 eV/Å unless a doubt says otherwise, by our optimiser, in which a learned potential only chooses the next point. Each energy is then a single point with a search for lower electronic states, magnetic ones included. That search keeps the metal's magnetic order.", "search": "Paths were searched with the potential PET-MAD (PET-MAD-S 1.6, learned from r²SCAN without spin), with D3(BJ) added. From 6 choices of reacting atoms it relaxed 224 poses with the bonds half made, tried to climb from 40 of them to saddles, and drove the bonds from 20 other starts, and found 10 paths, repeats included. The choices were of these sorts: over one Co atom; with the molecule's Mo brought to a Co atom bonded to nine Co, and its F to a Co atom bonded to nine Co; with only the ligand brought to a Co atom bonded to nine Co. A second learned potential made 192 further searches for saddles and relaxed 200 poses of the adsorbed gas. The path that is given began as the second potential's proposal. 4 of the lowest paths were then tried in DFT. The record gives one that runs downhill from the gas if there is one, and otherwise the lowest, preferring those without side reactions. Each saddle has a negative curvature in DFT, and was followed down on both sides. A lower path, or another reaction altogether, may exist. Any barrier between the gas and the path's start wasn't searched for in DFT.", "zero_point_terms": "They are harmonic, from the vibrations of 9 atoms at and around the reacting bonds, with all the others held. Each is for r²SCAN+rVV10's own states, and needn't suit a method whose value is between others.", "warnings": "The optimiser's points go through the program's interface for dynamics, which can warn of a trajectory's energy whenever the search jumps to an unrelated structure. A real change of electronic state at a given structure shows against its single point, and is then listed as a doubt."}, "known_errors": ["This sort of step missed our check against measurements. Against 10 barriers from the gas to the dissociation of H₂, CH₄ and NH₃ on elemental metals, derived from experiments, r²SCAN+rVV10 was off by 0.34 eV on average (55% of their mean size), and too low in 9. Of 24 differences over 0.3 eV between those cases, r²SCAN+rVV10 had the right sign in 24, and was off by 0.26 eV (35%) on average. Most of the references are for a rigid face, where ours relaxes. That of H₂ on Ru is on the way in from the gas, where ours is a later saddle. No precursor was checked.", "In 97 random steps of this kind, searched with one potential, a second search with twice the tries found a path more than 0.1 eV lower, or one with no barrier, in 16, where barriers averaged 0.9 eV. Three slower ones hadn't ended, and neither search can find a mechanism that wasn't among its routes.", "On our structures, mostly of non-metals, VASP's single points repeated 133 of r²SCAN+rVV10's barriers to 0.008 eV on average (1% of their mean size), and 159 reaction energies to 0.012 eV (1%). A finer k-mesh moved such values by under 0.01 eV on average (under 1%), and by 0.17 eV at most.", "Energies are electronic ones, extrapolated to no smearing, with no zero-point, thermal or entropy terms and no spin–orbit coupling. They hold for this slab and coverage, and the slab's size wasn't varied for this case."], "doubts": ["Some of these results are doubtful; see the notes after them."], "reacting_bonds": {"site_and_mechanism": "with the molecule's Mo brought to a Co atom bonded to nine Co, and its F to a Co atom bonded to nine Co", "bonds_to_break": ["Mo65–F66"], "pairs_that_the_search_drew_together": ["Mo65–Co52", "F66–Co64"]}, "outcome": "One saddle was found on the path.", "values": [{"quantity": "barrier, for a later part of the step", "definition": "The energy of the saddle less that of the path's start.", "eV": {"r²SCAN+rVV10": 0.03, "rev-vdW-DF2": 0.21, "RPBE": 0.85}, "agreement": "The slab's 2 methods with dispersion span 0.18 eV.", "zero_point_term_to_add_eV": {"r²SCAN+rVV10": 0.0}}, {"quantity": "saddle's energy from the gas, for a later part of the step", "definition": "The energy of the saddle less that of the reactants apart. It's negative where the saddle lies below the gas's level.", "eV": {"r²SCAN+rVV10": -1.83, "rev-vdW-DF2": -1.0, "RPBE": 0.56}, "zero_point_term_to_add_eV": {"r²SCAN+rVV10": -0.04}}, {"quantity": "reverse barrier, for a part of the step", "definition": "The energy of the saddle less that of the path's end.", "eV": {"r²SCAN+rVV10": 0.21, "rev-vdW-DF2": 0.28, "RPBE": 0.25}, "agreement": "The slab's 2 methods with dispersion span 0.07 eV, or 33% of r²SCAN+rVV10's value.", "zero_point_term_to_add_eV": {"r²SCAN+rVV10": -0.01}}, {"quantity": "largest rise", "definition": "Each method's own largest rise from one state to a later one, between the reactants and the products, among the states that it calculated. In r²SCAN+rVV10 it's from the path's start to the saddle.", "eV": {"r²SCAN+rVV10": 0.03, "rev-vdW-DF2": 0.3, "RPBE": 0.96}, "agreement": "The slab's 2 methods with dispersion span 0.27 eV.", "zero_point_term_to_add_eV": {"r²SCAN+rVV10": 0.0}}, {"quantity": "adsorption energy", "definition": "The energy of the adsorbed complex less that of the reactants apart. It's negative where the gas binds, before it reacts. Only places near the reacting sites were searched.", "eV": {"r²SCAN+rVV10": -1.83, "rev-vdW-DF2": -1.21, "RPBE": -0.29}, "zero_point_term_to_add_eV": {"r²SCAN+rVV10": -0.03}}, {"quantity": "reaction energy", "definition": "The energy of the path's end less that of the reactants apart. It's negative where the step releases energy. The product is the minimum in which this path ends, and may not be the lowest.", "eV": {"r²SCAN+rVV10": -2.03, "rev-vdW-DF2": -1.28, "RPBE": 0.32}, "zero_point_term_to_add_eV": {"r²SCAN+rVV10": -0.02}}, {"quantity": "reaction energy to the lowest product found", "definition": "The same equation's energy, to the lowest product of a separate search over sites and conformers, which a learned potential proposed and DFT relaxed. No path to that product was calculated. This case's series take this value. Its route or site, before it relaxed: with only the ligand brought to a Co atom bonded to nine Co. In it Mo65 is bonded to F69, F70, F66, F68, F71, Co52, Co51 and Co63; F67 is bonded to Co54, Co53 and Co49.", "eV": {"r²SCAN+rVV10": -2.39, "rev-vdW-DF2": -1.06, "RPBE": 0.4}}], "notes": ["No rate is given, since the barrier or the vibrations that were calculated don't support one."], "states": {"about": "All of these are r²SCAN+rVV10's, unless a key names another method. An atom's number is its place in the cell, and a bonded neighbour is any atom within about 1.3 times the sum of the covalent radii, which at a saddle can be a mere contact. Energies count from the surface before the step, with any arriving gas far away. An imaginary wavenumber is from DFT's curvature along a direction that the optimiser's model gave, so its size is a lower limit. Atoms' moments are Hirshfeld's. Where a molecule has no bound empty level, its LUMO is a state of its box. A d band's centre is taken from 10 eV below the Fermi level to 5 eV above. The dipole is the whole cell's, and is positive where its positive end is on top.", "in_order": [{"state": "the surface before the step", "is": "a minimum", "bonded_neighbours_Å": {"Co52": "9 Co at 2.39 to 2.46", "Co64": "9 Co at 2.39 to 2.46"}, "bader_charges_e": {"Co52": -0.02, "Co64": -0.02}, "moments_muB": {"cell": 114.56, "Co52": 1.8, "Co64": 1.8}, "work_function_eV": 5.11, "d_band_centres_from_the_fermi_level_eV": {"Co52": -1.72, "Co64": -1.72}, "cell's_moment_by_method_muB": {"r²SCAN+rVV10": 114.6, "rev-vdW-DF2": 106.6, "RPBE": 107.5}, "dipole_e_Å": 0.02}, {"state": "the arriving gas", "is": "a molecule of MoF₆", "lengths_Å": {"Mo65–F66": 1.83}, "bonded_neighbours_Å": {"Mo65": "F70 1.83, F71 1.83, F67 1.83, F69 1.83, F68 1.83, F66 1.83", "F66": "Mo65 1.83"}, "bader_charges_e": {"Mo65": 3.25, "F66": -0.54}, "homo_lumo_gap_eV": {"r²SCAN+rVV10": 4.87}}, {"state": "the adsorbed complex", "is": "a minimum off the path, the lowest that was found with the gas whole, which may lie at another site", "energy_eV": -1.83, "lengths_Å": {"Mo65–F66": 1.97, "F71–Co49": 2.01, "F70–Co53": 2.03}, "bonded_neighbours_Å": {"Co49": "F71 2.01, 9 Co at 2.43 to 2.53", "Co53": "F70 2.03, 9 Co at 2.43 to 2.53", "Mo65": "F69 1.83, F67 1.83, F68 1.86, F66 1.97, F70 1.97, F71 1.99", "F66": "Mo65 1.97, Co52 2.03", "F70": "Mo65 1.97, Co53 2.03", "F71": "Mo65 1.99, Co49 2.01"}, "bader_charges_e": {"Co49": 0.21, "Co53": 0.2, "Mo65": 2.82, "F66": -0.7, "F70": -0.7, "F71": -0.71, "sum over the atoms from the gas": -1.01}, "moments_muB": {"cell": 113.95, "Co49": 1.84, "Co53": 1.84, "Mo65": -0.97, "F66": 0.0, "F70": 0.0, "F71": -0.01}, "work_function_eV": 5.98, "dipole_e_Å": -0.38, "other_bonds_since_the_reactants": "Co49–F71, Co52–F66 and Co53–F70 formed"}, {"state": "the path's start", "is": "a minimum", "energy_eV": -1.85, "lengths_Å": {"Mo65–F66": 2.78, "Mo65–Co52": 2.47, "F66–Co64": 1.98}, "bonded_neighbours_Å": {"Co52": "F66 2.22, 9 Co at 2.33 to 2.57, Mo65 2.47", "Co64": "F66 1.98, 9 Co at 2.38 to 2.56", "Mo65": "F70 1.85, F69 1.95, F67 1.95, F71 2.04, F68 2.04, Co52 2.47, Co56 2.73, Co51 2.73", "F66": "Co64 1.98, Co49 1.98, Co52 2.22"}, "bader_charges_e": {"Co52": 0.07, "Co64": 0.22, "Mo65": 2.21, "F66": -0.7, "sum over the atoms from the gas": -1.75}, "moments_muB": {"cell": 114.41, "Co52": 1.72, "Co64": 1.9, "Mo65": -1.17, "F66": 0.09}, "work_function_eV": 5.81, "dipole_e_Å": -0.3, "other_bonds_since_the_reactants": "Co49–F66, Co51–Mo65, Co51–F69, Co52–F66, Co53–F68, Co56–Mo65, Co56–F67 and Co63–F71 formed"}, {"state": "the saddle", "is": "a saddle", "energy_eV": -1.83, "lengths_Å": {"Mo65–F66": 2.94, "Mo65–Co52": 2.45, "F66–Co64": 1.96}, "imaginary_wavenumber_per_cm": 69, "bonded_neighbours_Å": {"Co52": "9 Co at 2.31 to 2.56, Mo65 2.45", "Co64": "F66 1.96, 9 Co at 2.40 to 2.56", "Mo65": "F70 1.85, F67 1.95, F69 1.95, F68 2.03, F71 2.03, Co52 2.45, Co56 2.78, Co51 2.78", "F66": "Co64 1.96, Co49 1.96"}, "bader_charges_e": {"Co52": -0.04, "Co64": 0.25, "Mo65": 2.21, "F66": -0.7, "sum over the atoms from the gas": -1.73}, "moments_muB": {"cell": 114.52, "Co52": 1.66, "Co64": 1.9, "Mo65": -1.07, "F66": 0.09}, "work_function_eV": 5.85, "dipole_e_Å": -0.32, "other_bonds_since_the_reactants": "Co49–F66, Co51–Mo65, Co51–F69, Co53–F68, Co56–Mo65, Co56–F67 and Co63–F71 formed"}, {"state": "the path's end", "is": "a minimum", "energy_eV": -2.03, "lengths_Å": {"Mo65–F66": 3.63, "Mo65–Co52": 2.3, "F66–Co64": 2.04}, "bonded_neighbours_Å": {"Co52": "Mo65 2.30, 9 Co at 2.34 to 2.52", "Co64": "F66 2.04, 9 Co at 2.42 to 2.49", "Mo65": "F70 1.84, F69 1.95, F67 1.95, F68 2.04, F71 2.04, Co52 2.30, Co56 2.85, Co51 2.85", "F66": "Co61 2.02, Co64 2.04, Co49 2.04"}, "bader_charges_e": {"Co52": -0.2, "Co64": 0.24, "Mo65": 2.16, "F66": -0.7, "sum over the atoms from the gas": -1.79}, "moments_muB": {"cell": 114.89, "Co52": 1.43, "Co64": 1.92, "Mo65": -0.71, "F66": 0.11}, "work_function_eV": 5.73, "dipole_e_Å": -0.26, "other_bonds_since_the_reactants": "Co49–F66, Co51–Mo65, Co51–F69, Co53–F68, Co56–Mo65, Co56–F67, Co61–F66 and Co63–F71 formed"}]}, "structures": {"about": "Positions in Å of the reacting groups and the atoms that hold them, with the vacuum along +z. The slab is periodic in its plane, so two bonded atoms may be printed a cell apart. The minima and saddles are r²SCAN+rVV10's.", "the path's start": "Co49 -3.72 9.30 12.01; Co51 -1.18 4.92 12.08; Co52 -2.43 7.09 11.95; Co53 -1.22 9.26 12.18; Co56 0.07 7.09 12.08; Co61 -6.20 9.27 11.94; Co63 -3.70 4.95 12.18; Co64 -4.99 7.10 12.01; Mo65 -1.56 6.59 14.22; F66 -3.87 7.92 13.42; F67 0.36 6.91 14.15; F68 -1.45 8.63 14.08; F69 -0.88 4.77 14.15; F70 -2.38 7.07 15.81; F71 -3.27 5.47 14.08", "the saddle": "Co49 -3.73 9.28 12.05; Co51 -1.18 4.92 12.08; Co52 -2.42 7.09 11.89; Co53 -1.24 9.26 12.16; Co56 0.07 7.10 12.08; Co61 -6.20 9.27 11.94; Co63 -3.71 4.98 12.16; Co64 -4.98 7.12 12.05; Mo65 -1.68 6.66 14.19; F66 -4.17 8.09 13.55; F67 0.24 6.96 14.15; F68 -1.54 8.68 14.07; F69 -0.98 4.84 14.15; F70 -2.52 7.14 15.76; F71 -3.36 5.53 14.07", "the path's end": "Co49 -3.71 9.24 12.06; Co51 -1.20 4.92 12.07; Co52 -2.45 7.10 11.92; Co53 -1.26 9.27 12.11; Co56 0.06 7.11 12.07; Co61 -6.19 9.26 12.06; Co63 -3.73 4.99 12.11; Co64 -4.94 7.13 12.06; Mo65 -1.88 6.77 14.13; F66 -4.97 8.56 13.51; F67 0.06 7.04 14.14; F68 -1.61 8.80 14.05; F69 -1.14 4.96 14.14; F70 -2.95 7.39 15.49; F71 -3.50 5.53 14.05"}, "notes_on_the_results": {"doubts": ["At the path's start Mo65–F66 parted already. No saddle was located for that, and one may lie higher."]}, "run_times": ["search for the step's paths with the learned potential PET-MAD and D3(BJ) (71 atoms): 3,010 s on 16 vCPUs (Intel Xeon).", "first guesses at the step's saddles with the learned potential PET-MAD and D3(BJ) (71 atoms): 328 s on 16 vCPUs (AMD EPYC).", "searches for saddles and their ends with a learned potential, and not DFT, 3 runs (71 atoms): 36 to 421 s each on one shared H100.", "turning groups about their bonds, with no energies: 3 s on 4 vCPUs (AMD EPYC).", "relaxations with a learned potential, and not DFT, 2 runs (71 atoms): 22 to 50 s each on one shared H100.", "checks of the proposed structures with the learned potential PET-MAD and D3(BJ), 2 runs (71 atoms): 13 to 215 s each on 8 vCPUs (AMD EPYC).", "r²SCAN+rVV10 relaxation in our DFT code, with the learned potential PET-OMat choosing the steps (64 atoms): 610 s on 16 vCPUs (AMD EPYC).", "r²SCAN+rVV10 single point in our DFT code, with a search for lower electronic states, 11 runs (64 to 71 atoms): 465 to 1,148 s each on 16 vCPUs (AMD EPYC, Intel Xeon).", "r²SCAN+rVV10 relaxation of a molecule in our DFT code, with the learned potential PET-MAD choosing the steps (7 atoms): 20 s on 8 vCPUs (AMD EPYC).", "r²SCAN+rVV10 single point of a molecule in our DFT code, with a search for lower electronic states (7 atoms): 27 s on 8 vCPUs (AMD EPYC).", "r²SCAN+rVV10 search for saddles and their ends in our DFT code, with the learned potential PET-MAD choosing the steps (71 atoms): 25,751 s on 16 vCPUs (AMD EPYC).", "r²SCAN+rVV10 relaxation in our DFT code, with the learned potential PET-MAD choosing the steps, 7 runs (71 atoms): 779 to 2,168 s each on 16 vCPUs (AMD EPYC, Intel Xeon).", "search for the lowest product with the learned potential PET-MAD and D3(BJ) (71 atoms): 283 s on 16 vCPUs (AMD EPYC).", "rev-vdW-DF2 single point in our DFT code, with a search for lower electronic states, 3 runs (64 to 71 atoms): 136 to 562 s each on 16 vCPUs (AMD EPYC).", "RPBE single point in our DFT code, with a search for lower electronic states, 3 runs (64 to 71 atoms): 123 to 362 s each on 16 vCPUs (AMD EPYC, Intel Xeon).", "rev-vdW-DF2 single point of a molecule in our DFT code, with a search for lower electronic states (7 atoms): 30 s on 8 vCPUs (AMD EPYC).", "RPBE single point of a molecule in our DFT code, with a search for lower electronic states (7 atoms): 18 s on 8 vCPUs (AMD EPYC).", "rev-vdW-DF2 single points on 3 structures in our DFT code, with a search for lower electronic states (71 atoms): 667 s on 16 vCPUs (AMD EPYC).", "RPBE single points on 3 structures in our DFT code, with a search for lower electronic states (71 atoms): 472 s on 16 vCPUs (AMD EPYC).", "r²SCAN+rVV10 force constants by finite differences in our DFT code, 5 runs (64 to 71 atoms): 719 to 6,028 s each on 16 vCPUs (AMD EPYC, Intel Xeon).", "r²SCAN+rVV10 force constants by finite differences in our DFT code (7 atoms): 226 s on 8 vCPUs (AMD EPYC)."]}